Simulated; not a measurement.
{"formula": "Sr2Ag2SeSF2", "space_group": "P4mm", "property": "barrier to an ion's migration", "of": {"ion": "Ag", "charge": 1, "mechanism": "vacancy", "path": "the easiest"}, "method": {"name": "HSE06 in a supercell, on paths from nudged elastic bands in the learned potential PET-MAD", "program": "The DFT code, with UPET 0.3.1 and ASE 3.30 for the paths", "known_error": "In our tests on 21 barriers of charged defects in insulators, nearly all of them vacancies, HSE06 missed the measured one by 0.16 eV on average and was too low in 17, where r²SCAN missed by 0.13 eV."}, "notes": ["The barrier is the least energy, above the lowest form of one isolated vacancy, at which the hops that were found join into an endless path. The energy to make the vacancy, its binding to other defects, and zero-point motion are left out.", "The supercell has 64 atoms and repeats every 11.6 Å, with the crystal's lattice held. The vacancy is made by removing Ag⁺, against a uniform background charge, so no polaron goes with it. The lattice is r²SCAN's, and HSE06's own could give another barrier. The potential has no notion of charge, so its own energies may be those of another charge.", "The potential's own figures and the size corrections come from structures that the learned potential PET-MAD relaxed and DFT didn't. The potential was trained on r²SCAN, and has no notion of charge.", "Each energy has its own size correction, for the strain between the defect and its periodic copies, which the potential finds in a cell of 320 atoms.", "HSE06 samples the supercell's whole zone with one special k-point.", "The search follows a limited number of forms and hops, and can miss a lower path.", "Fixed settings of the search for hops, unless a run says otherwise: BFGS relaxes the defect's forms to 0.015 eV/Å or for 150 steps, whichever comes first. Each hop is first relaxed halfway along, in up to 5 of the roomiest ways past the atoms in between. Only hops that may bear on a barrier, and a few more, get a band, by one of those ways. Another way gets one only if its middle lies below that band's top, so a lower way can be missed. A band starts with 5 to 9 images between its ends, and has springs of 1 eV/Å² and the improved tangent. FIRE moves it to 0.3 eV/Å or for 25 steps, and then, with its top image climbing and looser limits for the others, to 0.04 eV/Å or for 80 steps. A band that passes a resting place is split there. A top image that hasn't settled is then moved on its own, by BFGS. A hop is given up if its ends relax to other places, if over 0.12 eV/Å is left on its top image, or if an atom jumps over 2.2 Å between images. In a larger cell BFGS relaxes each form and saddle to 0.01 eV/Å or for 110 steps, with a saddle kept from moving along its unstable mode, or along its band if none is found. It counts as lost there if its fastest atom's distance to one of its 4 nearest neighbours changes by over 0.3 Å. Any band still running 120 minutes into the search is stopped, and so is any relaxation at 180 minutes.", "Fixed settings of the denser bands in PET-MAD: up to 12 hops that still have no saddle, and may decide the easiest path or the barrier that was asked for, get such bands from two starts, and keep the lower. Those have 7 to 35 images between their ends, whatever number the run has set, and springs of 5 eV/Å². FIRE moves them whole for up to 250 steps, and only then do their top images climb, by BFGS. They are given up 220 minutes into the search, and in this potential the search's other two limits on time are 180 minutes longer than usual.", "Fixed settings of DFT's correction of a hop: it takes up to 10 quasi-Newton steps, which start from the potential's force constants and move no atom over 0.2 Å. They end once the next is predicted to change the energy by under 0.02 eV, or 0.06 after the last that is allowed, and that change is added. A saddle whose first forces reach 0.15 eV/Å (rms) is also tested by a step off it, if any step is left. HSE06 takes its own such steps after the semilocal functional's, from that one's geometry and force constants wherever it has settled the cell.", "The remaining notes are on the crystal's structure and ground state.", "r²SCAN puts Cu's and Ag's filled d levels too high, so such a compound's gap is typically 0.6 to 1.1 eV too narrow, and can close."], "caution": "Some of these results are doubtful; see the notes after them.", "values": {"barrier_eV": 0.06, "path_crosses_the_crystal": "in the ab plane", "hops_calculated_in_DFT": [{"between": "two Ag sites", "length_Å": 2.91, "direction": "along ⟨110⟩", "saddle_above_the_lowest_form_eV": 0.06}], "neighbours_of_the_moving_ion": {"at_the_limiting_saddle": "1 S at 2.43 Å and 1 Se at 2.51 Å", "nearest_other_atom_there": "Ag at 2.88 Å", "nearest_S_there_had_they_not_moved": "2.33 Å", "nearest_S_when_it_is_on_its_lattice_site": "2 at 2.69 Å"}, "size_correction_in_the_barrier_eV": 0.01, "by_the_learned_potential_alone": {"barrier_eV": 0.1, "energies_along_the_limiting_hop_without_size_correction_eV": [0.0, 0.03, 0.08, 0.09, 0.08, 0.05, 0.01], "limiting_hop_bows_by_Å": 0.1}}, "structure": {"cell": {"a": 4.113, "c": 9.226}, "sites": [["Ag", "2c", 0.5, 0, 0], ["Sr", "1a", 0, 0, 0.3355], ["Sr", "1b", 0.5, 0.5, 0.6381], ["Se", "1a", 0, 0, 0.7975], ["S", "1b", 0.5, 0.5, 0.1881], ["F", "2c", 0.5, 0, 0.4876]], "relaxed_in": "r²SCAN", "starting_structure": "a calculated one from the Open Quantum Materials Database"}, "ground_state": {"method": "r²SCAN", "program": "dft", "energy_above_hull_meV_per_atom": 1, "magnetic_order": "none"}, "notes_on_the_results": {"notes": ["In PET-MAD the perfect supercell is slightly unstable: relaxed from small random shifts, its atoms end up to 0.50 Å from their sites, and its energy falls by 4.2 meV per atom, or 0.27 eV in all. The hops are those of the distorted supercell, with one of each kind standing for the rest.", "For comparison, r²SCAN by the DFT code puts the limiting saddle 0.07 eV above the same form of the vacancy, with the same correction for the cell's size, where HSE06 has 0.06. r²SCAN's forces were already small for the vacancy, which it left as the potential had relaxed it.", "On the vacancy as the potential had relaxed it, HSE06 found forces of 0.06 eV/Å (rms), and took 1 step, which moved atoms by up to 0.09 Å. On the saddle as r²SCAN had relaxed it, HSE06 found forces of 0.05 eV/Å (rms), and took 1 step, which moved atoms by up to 0.09 Å.", "Of 3 candidate hops, the potential has a finished band for 1. Those with no finished band include one of 4.11 Å along a, whose roughly relaxed middle lies at 0.67 eV.", "In the supercell the potential has 0.09 eV for the saddle that limits its own easiest path, and on the same structures, with no atom moved, a second potential, PET-OMat, has 0.08 eV."]}, "run_times": {"this_property": ["HSE06 single point, 5 runs: from 7 s (8 atoms, 36 k-points) to 1.9 min (63 atoms, 1 k-point, charged cell) on 16 vCPUs, summing to 3.8 min.", "r²SCAN single point, 4 runs: from 8 s (8 atoms, 36 k-points) to 43 s (63 atoms, 1 k-point, charged cell) on 4 vCPUs (Intel Xeon), summing to 2.2 min.", "The learned potential PET-MAD, relaxations and nudged elastic bands for a vacancy's hops, then single points of the smaller cell in PET-OMat (63 atoms, at least 1 path, minima and saddles relaxed again with 319 atoms): 84 s on 16 vCPUs (Intel Xeon).", "The learned potential PET-MAD, finite-difference Hessian to precondition DFT's steps, 2 runs (63 atoms): 42 s each on 4 vCPUs (AMD EPYC).", "Together these used 98 vCPU-minutes."]}}